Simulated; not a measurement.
{"formula": "BaS", "space_group": "Pm-3m", "property": "Seebeck coefficient against doping and temperature", "of": {"carriers": "holes"}, "method": {"name": "Boltzmann equation at a constant relaxation time, on r²SCAN's bands with spin–orbit coupling and without rVV10", "program": "The DFT code and BoltzTraP2 26.3.1", "known_error": "In our only tests with gaps over 1 eV in r²SCAN, on three oxides and TiCoSb, whose gaps reach 2.2 eV, it fell short of all 14 measured coefficients, typically by a third."}, "notes": ["BoltzTraP2 interpolated the bands from 146 k-points that symmetry leaves distinct, and misses further points near the edges by about 2 meV.", "Each mass is that of one parabolic band with as many holes and the same conductivity or Seebeck coefficient.", "While one sign of carrier conducts, the coefficient depends on how the relaxation time changes with energy, and not on its length. The second set of values has scattering in proportion to the density of states, which in doped crystals missed measurements by more, nearly always falling short, and sometimes had the wrong sign.", "Doping only moves the Fermi level in the static crystal's bands, which is crude at 10²¹ per cm³. Phonon drag and polarons are left out, and whether the crystal can be so doped or so heated isn't calculated.", "The remaining notes are on the crystal's structure and ground state.", "The gap in r²SCAN+rVV10 is typically 20 to 30% too narrow, by our tests."], "caution": "Some of these results are doubtful; see the notes after them.", "values": {"net_doping_per_cm3": [1e+18, 1e+19, 1e+20, 1e+21], "seebeck_coefficient_microvolt_per_K": {"300 K": [597, 400, 211, 77], "600 K": [705, 507, 313, 148], "900 K": [779, 581, 384, 205]}, "seebeck_coefficient_with_scattering_by_density_of_states_microvolt_per_K": {"300 K": [531, 335, 153, 28], "600 K": [628, 430, 236, 70], "900 K": [690, 492, 295, 116]}, "conductivity_over_relaxation_time_1e18_per_ohm_m_s": {"300 K": [0.043, 0.43, 4.2, 34], "600 K": [0.036, 0.36, 3.5, 31], "900 K": [0.03, 0.3, 2.9, 27]}, "fermi_level_below_the_valence_band_top_eV": {"300 K": [-0.11, -0.05, 0.02, 0.14], "600 K": [-0.29, -0.17, -0.05, 0.11], "900 K": [-0.5, -0.32, -0.14, 0.06]}, "conductivity_mass_in_electron_masses": {"300 K": [0.66, 0.66, 0.68, 0.82], "600 K": [0.78, 0.78, 0.79, 0.91], "900 K": [0.94, 0.94, 0.96, 1.1]}, "seebeck_mass_in_electron_masses": {"300 K": [2.2, 2.2, 2.3, 2.7], "600 K": [2.6, 2.6, 2.6, 3.0], "900 K": [3.0, 3.0, 3.1, 3.3]}, "highest_power_factor_over_relaxation_time_1e10_W_per_m_K2_s": {"300 K": 22, "600 K": 67, "900 K": 110}, "doping_at_that_power_factor_per_cm3": {"300 K": 3e+20, "600 K": 1e+21, "900 K": 1e+21}, "seebeck_coefficient_at_that_power_factor_microvolt_per_K": {"300 K": 130, "600 K": 148, "900 K": 205}, "gap_of_these_bands_eV": 1.9}, "structure": {"cell": {"a": 3.811}, "sites": [["Ba", "1a", 0, 0, 0], ["S", "1b", 0.5, 0.5, 0.5]], "relaxed_in": "r²SCAN+rVV10", "starting_structure": "a calculated one from the Materials Cloud three-dimensional crystals database, as copied in the data set Massive Atomic Diversity"}, "ground_state": {"method": "r²SCAN+rVV10", "program": "dft", "energy_above_hull_meV_per_atom": 158, "magnetic_order": "none"}, "notes_on_the_results": {"notes": ["The bands have a gap of 1.90 eV, against a gap of 1.91 eV without spin–orbit coupling.", "Within 0.3 eV of their top, the valence bands have maxima at Γ (one valley, shared by 2 bands), at M (3 valleys, 0.01 eV lower) and at Γ (one valley, 0.19 eV lower). Valleys with a barrier of under 15 meV between them count as one.", "The highest power factor is sought among the dopings of 10¹⁷ to 10²¹ per cm³ that give the coefficient the carriers' own sign, and leave the Fermi level within 0.5 eV of the gap. At 600 and 900 K it is still rising at one of those limits.", "The remaining notes are on the crystal's structure and ground state.", "The crystal lies 158 meV per atom above another structure of this formula, a measured one (COD 9008600) in space group Fm-3m."]}, "run_times": {"this_property": ["r²SCAN single point, 2 runs (2 atoms): 3 s (256 k-points) and 4 s (686 k-points) on 4 vCPUs (Intel Xeon 6975P-C).", "r²SCAN single point with band energies, 2 runs (2 atoms, 256 k-points): 4 s (bands at 20 k-points) and 5 s (bands at 72 k-points) on 4 vCPUs (Intel Xeon).", "r²SCAN+SOC single point with band energies, 3 runs (2 atoms, 256 k-points): from 9 s (bands at 57 k-points) to 15 s (bands at 40 k-points) on 4 vCPUs (Intel Xeon), summing to 36 s.", "BoltzTraP2, band interpolation and Boltzmann transport (2 atoms, 5 bands, 146 irreducible k-points): 6 s on 4 vCPUs (AMD EPYC).", "BoltzTraP2, band interpolation and search for valleys (2 atoms, 5 bands, 146 irreducible k-points): 4 s on 4 vCPUs (AMD EPYC).", "Together these used 4.1 vCPU-minutes."]}}